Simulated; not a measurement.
{"formula": "FeI2", "space_group": "C2/m", "property": "the gap and the moments in a hybrid functional", "method": {"name": "a hybrid functional, starting from the crystal as relaxed in r²SCAN+U+rVV10 (U = 2.5 eV on Fe)", "program": "dft", "settings": {"hybrid": "r2SCANh"}, "run_in": "r²SCANh", "as_run": ["The DFT code calculated the crystal as relaxed in r²SCAN+U+rVV10, with no atom moved and in its magnetic order, in r²SCANh, which has 10% exact exchange at every range, with the rest of exchange and correlation from r²SCAN."], "in_general": "Bands and any moments are made self-consistent in the hybrid from the ground state's magnetic order, with atoms held and without spin–orbit coupling. The less a crystal screens, the more exact exchange it needs. In our tests against 125 nonmagnetic solids' measured gaps, HSE06 was mostly nearer where PBE0 gave under 5 eV, which averaged 0.5 too wide. PBE0 was nearer above. Beyond 6.5 eV both fell short. The DFT code gives the levels and the moments, and our own scripts find the band edges among them.", "caveats": ["Spin–orbit coupling, which is left out, may narrow this gap. In our tests on 207 iodides, pooled over methods from PBE and r²SCAN to hybrids and G₀W₀, it took 0.2 eV off the gap in the median, and up to 0.5."]}, "values": {"band_gap_by_r²SCANh_in_eV": 1.98}, "structure": {"cell": {"a": 7.097, "b": 4.024, "c": 6.782, "beta": 90.2}, "sites": [["Fe", "2a", 0, 0, 0], ["I", "4i", 0.3333, 0, 0.7599]], "relaxed_in": "r²SCAN+U+rVV10 (U = 2.5 eV on Fe)", "starting_structure": "a calculated one from the Materials Project"}, "notes_on_the_results": {"notes": ["The DFT code calculated the crystal as relaxed in r²SCAN+U+rVV10, with no atom moved and in its magnetic order, in r²SCANh, which has 10% exact exchange at every range, with the rest of exchange and correlation from r²SCAN.", "Band gap (r²SCANh): 1.98 eV, indirect. The least direct gap is 2.12 eV. That is in the zone of the magnetic cell, which is twice as large as the crystal's primitive cell and folds its bands. That is from a start with the d or f orbitals filled another way, which ends 5 meV per atom below the usual start, with no atom moved. Spin–orbit coupling, which is left out, may narrow this gap. In our tests on 207 iodides, pooled over methods from PBE and r²SCAN to hybrids and G₀W₀, it took 0.2 eV off the gap in the median, and up to 0.5. r²SCAN+U+rVV10's own gap is 1.92 eV, and its least direct gap is 2.09 eV.", "Moments in r²SCANh: Fe 3.62 (3.65 before) μB, with a net moment of 0.00 μB per formula unit."]}, "run_times": {"this_calculation": ["r²SCANh single point with band energies, 2 runs (6 atoms, 50 k-points, bands at 4 k-points, spin-polarised): 5.2 to 5.8 min each on 16 vCPUs.", "PBEsol+U single point, 3 runs (6 atoms, 12 k-points, spin-polarised): 3 to 8 s each on 4 vCPUs (Intel Xeon), summing to 16 s.", "PBEsol+U search for the lowest filling of the orbitals (6 atoms, 12 k-points, spin-polarised, light settings): 66 s on 4 vCPUs (Intel Xeon).", "Together these used 3.0 vCPU-hours."]}}